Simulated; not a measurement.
{"series": "Dopants on 2.08% of the O sites of ZnO (8.8×10²⁰ cm⁻³)", "what_changes": "the dopant", "about": "These values are gathered from the members' own records, and the series may have further members that aren't given here. A pair of members is compared in the methods that have both. The methods disagree on it if two put it in opposite orders, each by more than any stated margin, and it's otherwise too close to tell if one is within that margin. Signs are counted likewise. A percentage is null where the mean size is within the margin. Agreement between methods doesn't show that they're right.", "quantities": [{"quantity": "free electrons for each dopant, with holes negative", "methods_and_checks": ["Plane-wave PAW calculations in VASP 6.6.1 (our patched build) of ordered supercells with the undoped lattice, on r²SCAN's structures (with rVV10 in a layered host), with no spin–orbit coupling. Our own script unfolds their bands onto the host's."], "members": [{"member": "H", "note": "Another site or form lies close, and the other methods might prefer it.", "HSE06": 1.0, "r²SCAN": 1.0, "TASK": 1.0, "LAK": 1.0}, {"member": "F", "HSE06": 1.0, "r²SCAN": 1.0, "TASK": 1.0, "LAK": 1.0}], "agreement": {"margin": 0.15, "all methods": {"on_each_member's_sign": {"agree": 2, "disagree": 0}, "on_each_pair's_order": {"agree": 0, "disagree": 0, "too_close_to_tell": 1}}, "r²SCAN against HSE06": {"on_each_member's_sign": {"agree": 2, "disagree": 0}, "on_each_pair's_order": {"agree": 0, "disagree": 0, "too_close_to_tell": 1}, "mean_difference": 0.0, "mean_absolute_difference_as_percent_of_the_mean_size": 0.0, "mean_absolute_difference_in_changes_between_members_as_percent_of_their_mean_size": null}, "TASK against HSE06": {"on_each_member's_sign": {"agree": 2, "disagree": 0}, "on_each_pair's_order": {"agree": 0, "disagree": 0, "too_close_to_tell": 1}, "mean_difference": 0.0, "mean_absolute_difference_as_percent_of_the_mean_size": 0.0, "mean_absolute_difference_in_changes_between_members_as_percent_of_their_mean_size": null}, "LAK against HSE06": {"on_each_member's_sign": {"agree": 2, "disagree": 0}, "on_each_pair's_order": {"agree": 0, "disagree": 0, "too_close_to_tell": 1}, "mean_difference": 0.0, "mean_absolute_difference_as_percent_of_the_mean_size": 0.0, "mean_absolute_difference_in_changes_between_members_as_percent_of_their_mean_size": null}}}, {"quantity": "the change in the gap between the host's band edges, at the undoped lattice, in eV", "methods_and_checks": ["Plane-wave PAW calculations in VASP 6.6.1 (our patched build) of ordered supercells with the undoped lattice, on r²SCAN's structures (with rVV10 in a layered host), with no spin–orbit coupling. Our own script unfolds their bands onto the host's. None of these functionals has the carriers' dynamical screening, which narrows a real doped crystal's gap, and only the hybrid has part of their exchange. The gap's narrowing by carriers missed our check: for Si in β-Ga₂O₃ and Zn in GaAs, HSE06 gave only about 12% of that inferred from measurements, and the meta-GGAs about 5%. For 11 isovalent dopants in tetrahedral hosts and In₂O₃, HSE06's change of gap, with the lattice free, always had the measured sign, and a median error of 0.02 eV, or 18% (15 to 34% in the meta-GGAs). It missed our check on the differences between one host's dopants. The array's shape matters. For 147 dopants in two shapes of cell, scaled to one concentration, r²SCAN's change of gap differed by a median of 0.012 eV (28% of it), and for one in ten by over 0.04 eV, or more than its own size. The edges are the host's own, at Γ and at Γ, and each is the mean of any states that the dopant splits, at one k-point of the cell. Its own states, a split-off one or another valley may lie further into the gap."], "members": [{"member": "H", "note": "Another site or form lies close, and the other methods might prefer it.", "HSE06": 0.081, "r²SCAN": 0.172, "TASK": 0.122, "LAK": 0.168}, {"member": "F", "HSE06": -0.124, "r²SCAN": -0.041, "TASK": -0.067, "LAK": -0.039}], "agreement": {"margin": 0.01, "all methods": {"on_each_member's_sign": {"agree": 2, "disagree": 0}, "on_each_pair's_order": {"agree": 1, "disagree": 0}}, "r²SCAN against HSE06": {"on_each_member's_sign": {"agree": 2, "disagree": 0}, "on_each_pair's_order": {"agree": 1, "disagree": 0}, "mean_difference": 0.087, "mean_absolute_difference_as_percent_of_the_mean_size": 84.9, "mean_absolute_difference_in_changes_between_members_as_percent_of_their_mean_size": 3.9}, "TASK against HSE06": {"on_each_member's_sign": {"agree": 2, "disagree": 0}, "on_each_pair's_order": {"agree": 1, "disagree": 0}, "mean_difference": 0.049, "mean_absolute_difference_as_percent_of_the_mean_size": 47.8, "mean_absolute_difference_in_changes_between_members_as_percent_of_their_mean_size": 7.8}, "LAK against HSE06": {"on_each_member's_sign": {"agree": 2, "disagree": 0}, "on_each_pair's_order": {"agree": 1, "disagree": 0}, "mean_difference": 0.086, "mean_absolute_difference_as_percent_of_the_mean_size": 83.9, "mean_absolute_difference_in_changes_between_members_as_percent_of_their_mean_size": 1.0}}}, {"quantity": "the change in the gap once the lattice is free, in eV", "methods_and_checks": ["Plane-wave PAW calculations in VASP 6.6.1 (our patched build) of ordered supercells with the undoped lattice, on r²SCAN's structures (with rVV10 in a layered host), with no spin–orbit coupling. Our own script unfolds their bands onto the host's. None of these functionals has the carriers' dynamical screening, which narrows a real doped crystal's gap, and only the hybrid has part of their exchange. The gap's narrowing by carriers missed our check: for Si in β-Ga₂O₃ and Zn in GaAs, HSE06 gave only about 12% of that inferred from measurements, and the meta-GGAs about 5%. For 11 isovalent dopants in tetrahedral hosts and In₂O₃, HSE06's change of gap, with the lattice free, always had the measured sign, and a median error of 0.02 eV, or 18% (15 to 34% in the meta-GGAs). It missed our check on the differences between one host's dopants. The array's shape matters. For 147 dopants in two shapes of cell, scaled to one concentration, r²SCAN's change of gap differed by a median of 0.012 eV (28% of it), and for one in ten by over 0.04 eV, or more than its own size. The edges are the host's own, at Γ and at Γ, and each is the mean of any states that the dopant splits, at one k-point of the cell. Its own states, a split-off one or another valley may lie further into the gap. To that is added the undoped host's change of gap, in r²SCAN, under the strain that would free the doped cell."], "members": [{"member": "H", "note": "Another site or form lies close, and the other methods might prefer it.", "HSE06": 0.077, "r²SCAN": 0.167, "TASK": 0.118, "LAK": 0.164}, {"member": "F", "HSE06": -0.135, "r²SCAN": -0.052, "TASK": -0.078, "LAK": -0.05}], "agreement": {"margin": 0.01, "all methods": {"on_each_member's_sign": {"agree": 2, "disagree": 0}, "on_each_pair's_order": {"agree": 1, "disagree": 0}}, "r²SCAN against HSE06": {"on_each_member's_sign": {"agree": 2, "disagree": 0}, "on_each_pair's_order": {"agree": 1, "disagree": 0}, "mean_difference": 0.0865, "mean_absolute_difference_as_percent_of_the_mean_size": 81.6, "mean_absolute_difference_in_changes_between_members_as_percent_of_their_mean_size": 3.3}, "TASK against HSE06": {"on_each_member's_sign": {"agree": 2, "disagree": 0}, "on_each_pair's_order": {"agree": 1, "disagree": 0}, "mean_difference": 0.049, "mean_absolute_difference_as_percent_of_the_mean_size": 46.2, "mean_absolute_difference_in_changes_between_members_as_percent_of_their_mean_size": 7.5}, "LAK against HSE06": {"on_each_member's_sign": {"agree": 2, "disagree": 0}, "on_each_pair's_order": {"agree": 1, "disagree": 0}, "mean_difference": 0.086, "mean_absolute_difference_as_percent_of_the_mean_size": 81.1, "mean_absolute_difference_in_changes_between_members_as_percent_of_their_mean_size": 0.9}}}, {"quantity": "the Fermi level's depth into the conduction band, in eV", "methods_and_checks": ["Plane-wave PAW calculations in VASP 6.6.1 (our patched build) of ordered supercells with the undoped lattice, on r²SCAN's structures (with rVV10 in a layered host), with no spin–orbit coupling. Our own script unfolds their bands onto the host's. The rise of the absorption edge, or of the Fermi level over the valence edge, missed our check: for 10 donors in oxides and GaN, HSE06's was always above the measured one, by a median of 0.24 eV, or 82%, and the meta-GGAs' by 0.23 to 0.29 eV. It had the right order in 39 of the 41 pairs of one lab's samples that differ by over 0.05 eV. Between two shapes of cell, for 120 donors and acceptors in r²SCAN, the dopant's effect on the Fermi level differed by a median of 0.006 eV (2% of its depth), and for one in ten by over 0.04 eV (9%). Its effect on the mass differed by under 4% of the mass for nine in ten."], "members": [{"member": "H", "note": "Another site or form lies close, and the other methods might prefer it.", "HSE06": 0.885, "r²SCAN": 0.9, "TASK": 0.84, "LAK": 0.874}, {"member": "F", "HSE06": 1.026, "r²SCAN": 1.052, "TASK": 0.975, "LAK": 1.014}], "agreement": {"margin": 0.03, "all methods": {"on_each_member's_sign": {"agree": 2, "disagree": 0}, "on_each_pair's_order": {"agree": 1, "disagree": 0}}, "r²SCAN against HSE06": {"on_each_member's_sign": {"agree": 2, "disagree": 0}, "on_each_pair's_order": {"agree": 1, "disagree": 0}, "mean_difference": 0.0205, "mean_absolute_difference_as_percent_of_the_mean_size": 2.1, "mean_absolute_difference_in_changes_between_members_as_percent_of_their_mean_size": 7.8}, "TASK against HSE06": {"on_each_member's_sign": {"agree": 2, "disagree": 0}, "on_each_pair's_order": {"agree": 1, "disagree": 0}, "mean_difference": -0.048, "mean_absolute_difference_as_percent_of_the_mean_size": 5.0, "mean_absolute_difference_in_changes_between_members_as_percent_of_their_mean_size": 4.3}, "LAK against HSE06": {"on_each_member's_sign": {"agree": 2, "disagree": 0}, "on_each_pair's_order": {"agree": 1, "disagree": 0}, "mean_difference": -0.0115, "mean_absolute_difference_as_percent_of_the_mean_size": 1.2, "mean_absolute_difference_in_changes_between_members_as_percent_of_their_mean_size": 0.7}}}, {"quantity": "the electrons' optical mass, in free electron masses", "methods_and_checks": ["Plane-wave PAW calculations in VASP 6.6.1 (our patched build) of ordered supercells with the undoped lattice, on r²SCAN's structures (with rVV10 in a layered host), with no spin–orbit coupling. Our own script unfolds their bands onto the host's. The masses missed our check against measured plasma energies: for 10 pairs of host and dopant, HSE06's median error was 32%, and the meta-GGAs' 19 to 34%. In HSE06, Mo in In₂O₃ got no mass, and counts as a miss. P in Ge was within 1%, Sn in In₂O₃ about 10% too light, C in GaAs 45% too heavy, and Nb in SrTiO₃ 65% too light. Two labs' masses for Al in ZnO themselves differ by a factor of 1.8. Between two shapes of cell, for 120 donors and acceptors in r²SCAN, the dopant's effect on the Fermi level differed by a median of 0.006 eV (2% of its depth), and for one in ten by over 0.04 eV (9%). Its effect on the mass differed by under 4% of the mass for nine in ten."], "members": [{"member": "H", "note": "Another site or form lies close, and the other methods might prefer it.", "HSE06": 0.454, "r²SCAN": 0.478, "TASK": 0.479, "LAK": 0.481}, {"member": "F", "HSE06": 0.414, "r²SCAN": 0.44, "TASK": 0.434, "LAK": 0.441}], "agreement": {"margin": 0.04, "all methods": {"on_each_member's_sign": {"agree": 2, "disagree": 0}, "on_each_pair's_order": {"agree": 0, "disagree": 0, "too_close_to_tell": 1}}, "r²SCAN against HSE06": {"on_each_member's_sign": {"agree": 2, "disagree": 0}, "on_each_pair's_order": {"agree": 0, "disagree": 0, "too_close_to_tell": 1}, "mean_difference": 0.025, "mean_absolute_difference_as_percent_of_the_mean_size": 5.8, "mean_absolute_difference_in_changes_between_members_as_percent_of_their_mean_size": 5.0}, "TASK against HSE06": {"on_each_member's_sign": {"agree": 2, "disagree": 0}, "on_each_pair's_order": {"agree": 0, "disagree": 0, "too_close_to_tell": 1}, "mean_difference": 0.0225, "mean_absolute_difference_as_percent_of_the_mean_size": 5.2, "mean_absolute_difference_in_changes_between_members_as_percent_of_their_mean_size": 12.5}, "LAK against HSE06": {"on_each_member's_sign": {"agree": 2, "disagree": 0}, "on_each_pair's_order": {"agree": 0, "disagree": 0, "too_close_to_tell": 1}, "mean_difference": 0.027, "mean_absolute_difference_as_percent_of_the_mean_size": 6.2, "mean_absolute_difference_in_changes_between_members_as_percent_of_their_mean_size": 0.0}}}, {"quantity": "the electrons' optical mass over that of the undoped host's rigid bands with as many, less one, in %", "methods_and_checks": ["Plane-wave PAW calculations in VASP 6.6.1 (our patched build) of ordered supercells with the undoped lattice, on r²SCAN's structures (with rVV10 in a layered host), with no spin–orbit coupling. Our own script unfolds their bands onto the host's. Between two shapes of cell, for 120 donors and acceptors in r²SCAN, the dopant's effect on the Fermi level differed by a median of 0.006 eV (2% of its depth), and for one in ten by over 0.04 eV (9%). Its effect on the mass differed by under 4% of the mass for nine in ten."], "members": [{"member": "H", "note": "Another site or form lies close, and the other methods might prefer it.", "HSE06": 8.0, "r²SCAN": 9.0, "TASK": 11.0, "LAK": 10.0}, {"member": "F", "HSE06": -1.0, "r²SCAN": 1.0, "TASK": 1.0, "LAK": 1.0}], "agreement": {"margin": 8.0, "all methods": {"on_each_member's_sign": {"agree": 0, "disagree": 0, "too_close_to_tell": 2}, "on_each_pair's_order": {"agree": 0, "disagree": 0, "too_close_to_tell": 1}}, "r²SCAN against HSE06": {"on_each_member's_sign": {"agree": 0, "disagree": 0, "too_close_to_tell": 2}, "on_each_pair's_order": {"agree": 0, "disagree": 0, "too_close_to_tell": 1}, "mean_difference": 1.5, "mean_absolute_difference_as_percent_of_the_mean_size": null, "mean_absolute_difference_in_changes_between_members_as_percent_of_their_mean_size": 11.1}, "TASK against HSE06": {"on_each_member's_sign": {"agree": 0, "disagree": 0, "too_close_to_tell": 2}, "on_each_pair's_order": {"agree": 1, "disagree": 0}, "mean_difference": 2.5, "mean_absolute_difference_as_percent_of_the_mean_size": null, "mean_absolute_difference_in_changes_between_members_as_percent_of_their_mean_size": 11.1}, "LAK against HSE06": {"on_each_member's_sign": {"agree": 0, "disagree": 0, "too_close_to_tell": 2}, "on_each_pair's_order": {"agree": 1, "disagree": 0}, "mean_difference": 2.0, "mean_absolute_difference_as_percent_of_the_mean_size": null, "mean_absolute_difference_in_changes_between_members_as_percent_of_their_mean_size": 0.0}}}, {"quantity": "the rise of the vertical absorption edge with electrons, at the undoped lattice, in eV", "methods_and_checks": ["Plane-wave PAW calculations in VASP 6.6.1 (our patched build) of ordered supercells with the undoped lattice, on r²SCAN's structures (with rVV10 in a layered host), with no spin–orbit coupling. Our own script unfolds their bands onto the host's. None of these functionals has the carriers' dynamical screening, which narrows a real doped crystal's gap, and only the hybrid has part of their exchange. The rise of the absorption edge, or of the Fermi level over the valence edge, missed our check: for 10 donors in oxides and GaN, HSE06's was always above the measured one, by a median of 0.24 eV, or 82%, and the meta-GGAs' by 0.23 to 0.29 eV. It had the right order in 39 of the 41 pairs of one lab's samples that differ by over 0.05 eV."], "members": [{"member": "H", "note": "Another site or form lies close, and the other methods might prefer it.", "HSE06": 1.083, "r²SCAN": 1.183, "TASK": 1.076, "LAK": 1.154}, {"member": "F", "HSE06": 1.017, "r²SCAN": 1.122, "TASK": 1.023, "LAK": 1.086}], "agreement": {"margin": 0.03, "all methods": {"on_each_member's_sign": {"agree": 2, "disagree": 0}, "on_each_pair's_order": {"agree": 1, "disagree": 0}}, "r²SCAN against HSE06": {"on_each_member's_sign": {"agree": 2, "disagree": 0}, "on_each_pair's_order": {"agree": 1, "disagree": 0}, "mean_difference": 0.103, "mean_absolute_difference_as_percent_of_the_mean_size": 9.8, "mean_absolute_difference_in_changes_between_members_as_percent_of_their_mean_size": 7.6}, "TASK against HSE06": {"on_each_member's_sign": {"agree": 2, "disagree": 0}, "on_each_pair's_order": {"agree": 1, "disagree": 0}, "mean_difference": -0.0005, "mean_absolute_difference_as_percent_of_the_mean_size": 0.6, "mean_absolute_difference_in_changes_between_members_as_percent_of_their_mean_size": 19.7}, "LAK against HSE06": {"on_each_member's_sign": {"agree": 2, "disagree": 0}, "on_each_pair's_order": {"agree": 1, "disagree": 0}, "mean_difference": 0.07, "mean_absolute_difference_as_percent_of_the_mean_size": 6.7, "mean_absolute_difference_in_changes_between_members_as_percent_of_their_mean_size": 3.0}}}, {"quantity": "the lattice's mean linear strain over the dopants' density, in Å³", "methods_and_checks": ["r²SCAN in VASP 6.6.1 (our patched build): the stress of an ordered supercell, relaxed at the undoped lattice, over the host's stiffness. Against measured lattices, for 17 dopants in Si, Ge, diamond, GaAs, GaSb and two oxides, the median error in the strain over the dopants' density was 0.25 Å³, or 9%, with every sign right, which passed our check. In those oxides, Nb's in SrTiO₃ was 1% too large, and Sn's in In₂O₃ 37% too small. It has no layered host."], "members": [{"member": "H", "note": "Another site or form lies close, and the other methods might prefer it.", "r²SCAN": 0.69}, {"member": "F", "r²SCAN": 2.3}]}, {"quantity": "the scattering potential for electrons, in eV Å³", "methods_and_checks": ["Plane-wave PAW calculations in VASP 6.6.1 (our patched build) of ordered supercells with the undoped lattice, on r²SCAN's structures (with rVV10 in a layered host), with no spin–orbit coupling. Our own script unfolds their bands onto the host's. The array folds host states near the conduction edge onto each other, and the dopant's self-consistent potential mixes them. The scattering potential is the root-mean-square matrix element between those that first become nearly level, about 1.05 eV from the edge and 0.60 Å⁻¹ apart, times the cell's volume. Where a second band is nearly level at the same wavevector, the mean includes the element with it too, which may be zero by symmetry. In the Born approximation the rate of scattering between them goes as its square. It isn't a mobility, and says nothing of scattering between other states. It's left out where the dopant mixes them strongly with further levels. It hasn't been checked against measurements."], "members": [{"member": "H", "note": "Another site or form lies close, and the other methods might prefer it.", "HSE06": 170.0, "r²SCAN": 160.0, "TASK": 160.0, "LAK": 150.0}, {"member": "F", "HSE06": 40.0, "r²SCAN": 28.0, "TASK": 34.0, "LAK": 37.0}], "agreement": {"margin": 10.0, "all methods": {"on_each_member's_sign": {"agree": 2, "disagree": 0}, "on_each_pair's_order": {"agree": 1, "disagree": 0}}, "r²SCAN against HSE06": {"on_each_member's_sign": {"agree": 2, "disagree": 0}, "on_each_pair's_order": {"agree": 1, "disagree": 0}, "mean_difference": -11.0, "mean_absolute_difference_as_percent_of_the_mean_size": 10.5, "mean_absolute_difference_in_changes_between_members_as_percent_of_their_mean_size": 1.5}, "TASK against HSE06": {"on_each_member's_sign": {"agree": 2, "disagree": 0}, "on_each_pair's_order": {"agree": 1, "disagree": 0}, "mean_difference": -8.0, "mean_absolute_difference_as_percent_of_the_mean_size": 7.6, "mean_absolute_difference_in_changes_between_members_as_percent_of_their_mean_size": 3.1}, "LAK against HSE06": {"on_each_member's_sign": {"agree": 2, "disagree": 0}, "on_each_pair's_order": {"agree": 1, "disagree": 0}, "mean_difference": -11.5, "mean_absolute_difference_as_percent_of_the_mean_size": 11.0, "mean_absolute_difference_in_changes_between_members_as_percent_of_their_mean_size": 13.1}}}]}